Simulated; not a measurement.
{"formula": "HfZr4TiSi4", "space_group": "P4/m", "property": "plasma frequency and Fermi velocity", "method": {"name": "r²SCAN", "program": "The DFT code and BoltzTraP2 26.3.1", "known_error": "In our tests on 28 metals, its plasma frequencies missed the measured ones by 13% in the median and were mostly too high, most of all in the magnets Fe and FeSn, at 1.7 and 2.6 times the measured."}, "notes": ["BoltzTraP2 interpolated the bands from 602 irreducible k-points. The sums over the Fermi surface are at 300 K, without spin–orbit coupling. The plasma frequency is Drude's, unscreened. All electrons are taken to have one mean free path λ, which isn't calculated. Correlations that make electrons heavier are left out.", "These are the figures of the magnetic order that is given, and can change much with that order.", "The remaining notes are on the crystal's structure and ground state.", "r²SCAN can give a metal moments that are too large, or that the real one lacks, and can choose the wrong order."], "values": {"plasma_frequency_eV": 2.33, "rms_fermi_velocity_1e5_m_per_s": 2.65, "resistivity_times_mean_free_path_1e-16_ohm_m2": 25.7, "lowest_plasma_frequency_eV": 2.3, "highest_plasma_frequency_eV": 2.35, "resistivity_times_mean_free_path_along_best_axis_1e-16_ohm_m2": 25.2, "resistivity_times_mean_free_path_along_worst_axis_1e-16_ohm_m2": 26.6}, "structure": {"cell": {"a": 6.968, "c": 3.737}, "sites": [["Hf", "1a", 0, 0, 0], ["Zr", "4k", 0.1755, 0.3283, 0.5], ["Ti", "1c", 0.5, 0.5, 0], ["Si", "4j", 0.1252, 0.623, 0]], "relaxed_in": "r²SCAN", "starting_structure": "a calculated one, made by putting other elements into a structure from the Materials Project or the Crystallography Open Database and relaxing it with the learned potential PET-OMat"}, "ground_state": {"method": "r²SCAN", "program": "dft", "energy_above_hull_meV_per_atom": 15, "magnetic_order": "antiferromagnetic"}, "notes_on_the_results": {"notes": ["The plasma frequency is 2.35 eV in the ab plane and 2.30 along c, with a root mean square of 2.33. On their own k-mesh, these sums have 0.54 states per eV and atom at the Fermi level.", "The resistivity times λ is 25.2 × 10⁻¹⁶ Ω m² in the ab plane and 26.6 along c, with a harmonic mean of 25.7."]}, "run_times": {"this_property": ["r²SCAN single point with band energies, 8 runs (20 atoms, 250 k-points, spin-polarised): from 40 s (bands at 35 k-points) to 1.7 min (bands at 320 k-points) on 16 vCPUs (AMD EPYC), summing to 9.8 min.", "BoltzTraP2, band interpolation and Boltzmann transport, 4 runs (20 atoms, 20 bands): from 3 s (35 irreducible k-points) to 7 s (602 irreducible k-points) on 4 vCPUs (AMD EPYC), summing to 18 s.", "Together these used 2.6 vCPU-hours."]}}